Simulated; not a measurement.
{"formula": "ZnFe2O4", "space_group": "Fd-3m", "property": "the gap in a hybrid made for molecules, with unscreened exchange at long range", "method": {"name": "a long-range corrected hybrid, starting from the crystal as relaxed in r²SCAN+U (U = 2.5 eV on Fe)", "program": "dft", "settings": {"hybrid": "LC-wPBE"}, "run_in": "LC-ωPBE", "as_run": ["The DFT code calculated the crystal as relaxed in r²SCAN+U, with no atom moved and in its magnetic order, in LC-ωPBE, which has no exact exchange at short range and 100% at long range, on PBE."], "in_general": "CAM-B3LYP (Yanai et al., 2004) and LC-ωPBE (Vydrov and Scuseria, 2006) lack a crystal's screening. Spin–orbit coupling and zero-point motion are left out. Allowing for those, in our tests CAM-B3LYP's gaps were 1 to 3 eV too wide in semiconductors and main-group oxides, and LC-ωPBE's 4 to 5, reaching 5 and 7 with partly filled d shells. CAM-B3LYP was within about 1 eV in alkali halides and alkaline-earth fluorides. The DFT code gives the levels and the moments. Our own scripts find the band edges, taking levels between the k-mesh's points from a like hybrid of shorter range."}, "notes": ["The DFT code calculated the crystal as relaxed in r²SCAN+U, with no atom moved and in its magnetic order, in LC-ωPBE, which has no exact exchange at short range and 100% at long range, on PBE."], "structure": {"origin_choice": 2, "cell": {"a": 8.449}, "sites": [["Zn", "8a", 0.125, 0.125, 0.125], ["Fe", "16d", 0.5, 0.5, 0.5], ["O", "32e", 0.26, 0.26, 0.26]], "relaxed_in": "r²SCAN+U (U = 2.5 eV on Fe)", "starting_structure": "a measured one from the Crystallography Open Database"}, "values": {"band_gap_by_LC-ωPBE_in_eV": 8.11}, "notes_on_the_results": {"notes": ["Band gap (LC-ωPBE): 8.11 eV, indirect. The least direct gap is 8.13 eV. That is in the zone of the magnetic cell, which is twice as large as the crystal's primitive cell and folds its bands. r²SCAN+U's own gap is 1.89 eV, and its least direct gap is 1.91 eV.", "Moments in LC-ωPBE: Fe 4.07 (4.01 before), O 0.10 to 0.27 (0.10 to 0.28 before) μB, with a net moment of 0.00 μB per formula unit."]}, "run_times": {"this_calculation": ["LC-ωPBE single point (28 atoms, 32 k-points, spin-polarised): 8.3 min on 16 vCPUs (Intel Xeon).", "The DFT code, double-range-separated hybrid single point with band energies (28 atoms, 32 k-points, bands at 2 k-points, spin-polarised): 8.3 min on 16 vCPUs (Intel Xeon).", "Together these used 4.4 vCPU-hours."]}}